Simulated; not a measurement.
{"formula": "PbZrO3", "space_group": "Pm-3m", "property": "refractive index and optical absorption", "method": {"name": "r²SCAN by independent particles, moved to HSE06's gap, without excitons, local fields, phonons or spin–orbit coupling", "program": "dft", "known_error": "In our tests on 54 crystals with direct gaps over 1.2 eV, it missed the refractive index measured below the gap by 3% on average, while Abbe numbers were about a quarter too high, and absorption near the edge was often only half the measured."}, "notes": ["The onsets share the error of HSE06's gap. In our tests on 56 compounds of Tl, Pb or Bi, HSE06 without spin–orbit coupling missed the measured gap by 0.5 eV on average, and was usually too wide.", "The remaining notes are on the crystal's structure and ground state.", "The gap in r²SCAN is typically 20 to 30% too narrow, by our tests.", "With spin–orbit coupling a gap in r²SCAN is usually too narrow, so it needn't be nearer the real one than the gap without."], "caution": "Some of these results are doubtful; see the notes after them.", "structure": {"cell": {"a": 4.16}, "sites": [["Pb", "1a", 0, 0, 0], ["Zr", "1b", 0.5, 0.5, 0.5], ["O", "3c", 0, 0.5, 0.5]], "relaxed_in": "r²SCAN", "starting_structure": "a calculated one from the Materials Project"}, "values": {"refractive_index_at_long_wavelengths": 2.4, "electronic_permittivity": 5.77, "refractive_index_at_589_nm": 2.51, "abbe_number": 18, "onset_of_direct_absorption_at_1_per_μm_eV": 3.5, "onset_above_band_gap_eV": 0.01, "onset_of_direct_absorption_at_10_per_μm_eV": 4.09, "direct_absorption_at_589_nm_per_μm": 0, "efficiency_of_an_ideal_solar_cell_0.5_μm_thick_by_direct_absorption_percent": 1.3}, "measured": ["Measured on PbZrO3 (Pbam): electronic permittivity 4.8.", "Measured on PbZrO3 (Pbam): refractive index 2.2 (at 589 nm, greatest principal value).", "Measured on PbZrO3 (Pbam): refractive index 2.16 (at 589 nm, least principal value)."], "ground_state": {"method": "r²SCAN", "program": "dft", "energy_above_hull_meV_per_atom": 92, "magnetic_order": "none"}, "notes_on_the_results": {"notes": ["Every transition is moved up by 0.60 eV, which makes the least direct gap 3.48 eV, as in HSE06. That is also its band gap.", "The transition across r²SCAN's least direct gap, at X, is allowed: its Kane energy 2|p|²/m is 3.4 eV, as a mean over polarisations.", "Up to 10 eV, the mean ε₂, smoothed, has peaks of 10 at 5.3 eV and 10 at 7.1 eV.", "Spin–orbit coupling, which is left out, narrows the least direct gap by 0.38 eV, and may move the onsets by as much. A solar cell's efficiency could be far from this one.", "The remaining notes are on the crystal's structure and ground state.", "Another structure of this formula, a measured one (COD 2003071) in space group Pbam, lies 58 meV per atom below the crystal."]}, "run_times": {"this_property": ["HSE06 single point with band energies (5 atoms, 128 k-points, bands at 1 k-point): 13 s on 16 vCPUs (AMD EPYC).", "r²SCAN single point with independent-particle optics, 2 runs (5 atoms, 256 k-points): 4 s (1 k-point for the optics, 14 empty bands) and 9 s (22 empty bands) on 4 vCPUs (AMD EPYC).", "Together these used 4.3 vCPU-minutes."]}}